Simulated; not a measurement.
{"formula": "Ba2Au3ZnGe4", "space_group": "P-4m2", "property": "optical response and colour of a metal", "method": {"name": "r²SCAN", "program": "dft", "known_error": "In our tests on 21 metals, its reflectance near 633 nm missed the measured one by 4 percentage points in the median, but by 19 to 28 in copper, TiN and AuAl₂, and in an earlier test by 38 in VN."}, "notes": ["The spectrum is that of independent particles, without local fields or spin–orbit coupling. The free electrons' damping isn't calculated, but taken as 0.1 eV. The transitions between bands are smeared by 0.1 eV, and their lifetimes, which would smooth peaks and dips, are left out.", "A reflectance is a flat surface's at normal incidence, and the colour is that of its mirror reflection in daylight. They and ε are means over polarisations. The film is free-standing and has that mean ε, and the sunlight is AM1.5G. The sphere is far smaller than the wavelength, and a value for a range is a mean over photon energy. The dip is the lowest clear local minimum from 390 to 750 nm, and its place is only rough.", "r²SCAN puts the filled d bands of Au too high, so any transitions from them begin too low, in a true metal by some tenths of an eV.", "The lowest plasmon is taken as the first energy at which ε₁ rises through zero with an ε₂ under 2, or under 5 if that zero is sharp. The strongest peak of energy loss can lie far higher. Over 8 eV ε₁ often grazes zero, so the plasmon can be many eV wide, and another zero could have counted. Its energy hasn't been tested against measurement."], "structure": {"cell": {"a": 4.569, "c": 10.776}, "sites": [["Ba", "2g", 0, 0.5, 0.2491], ["Au", "1a", 0, 0, 0], ["Au", "2g", 0, 0.5, 0.6251], ["Zn", "1b", 0.5, 0.5, 0], ["Ge", "1c", 0.5, 0.5, 0.5], ["Ge", "1d", 0, 0, 0.5], ["Ge", "2g", 0, 0.5, 0.8715]], "relaxed_in": "r²SCAN", "starting_structure": "a calculated one from the Alexandria database"}, "values": {"unscreened_plasma_energy_of_free_electrons_eV": 4.49, "least_unscreened_plasma_energy_over_polarisations_eV": 2.82, "polarisation_of_plasmon_and_onset": "across c", "lowest_plasmon_eV": 12.06, "interband_onset_eV": null, "reflectance_percent": {"450 nm": 48, "550 nm": 46, "633 nm": 49, "650 nm": 51}, "permittivity_at_633_nm": {"ε1": -2.1, "ε2": 12}, "dip_in_reflectance": {"wavelength_nm": 570, "reflectance_percent": 45}, "interband_ε2": {"0.5 eV": 56, "0.75 eV": 29, "1 eV": 20, "1.25 eV": 19, "1.5 eV": 18, "2 eV": 12, "3 eV": 13, "5 eV": 6.5}, "plasmonic_quality_−ε1/ε2_at_633_nm": 0.17, "colour_CIELAB": {"L*": 74, "a*": 2, "b*": -2, "C*": 3}, "sunlight_absorbed_by_an_opaque_piece_percent": 42, "daylight_through_a_10_nm_film_percent": 34, "width_of_hyperbolic_range_eV": 0.0, "absorption_of_a_small_sphere_in_water_um2_per_um3": {"400 to 700 nm": 19, "700 to 1350 nm": 7.0}, "mean_interband_ε2_from_800_to_2500_nm": 26}, "ground_state": {"method": "r²SCAN", "program": "dft", "energy_above_hull_meV_per_atom": 20, "magnetic_order": "none"}, "notes_on_the_results": {"notes": ["The free electrons' plasma energy is 4.49 eV (5.1 across c and 2.8 along c). The plasmon is given for light polarised across c, where the crystal conducts best. With the transitions between bands, the lowest plasmon lies at 12.06 eV, where that polarisation's ε₁ rises through zero and ε₂, with the free electrons' part, is 0.94.", "For light polarised across c, the ε₂ of the transitions between bands is already over 1 at 0.3 eV, the lowest energy that is looked at, so no onset is given. A clear window, in which it stays under 1 just above the plasmon, is looked for only where the plasmon lies under 5 eV.", "At 633 nm, by axis, ε is −3.4 + 13i across c and 0.64 + 10i along c. Depending on the polarisation, it reflects 53% across c and 41% along c, a contrast of 11 points by the unrounded values.", "The absorption of a small sphere of it in water has no strong, clear peak between 0.5 and 5 eV, but rises to 72 μm² per μm³ by 5 eV. The sphere's plasmon needs ε₁ near −3.5 and a small ε₂.", "From 1.93 eV to 3.19 eV, ε₁ is negative for one polarisation and positive for another, and that is the widest of several such stretches. But to count as hyperbolic it has to be larger in size than ε₂ in both, and no such range is 0.05 eV wide. Within that stretch it comes nearest at 2.03 eV, where ε is −2.6 + 13i across c and 1.9 + 9.9i along c."]}, "run_times": {"this_property": ["r²SCAN single point with independent-particle optics (10 atoms, 256 k-points, 128-point k-mesh for the optics, 148 bands, k·p interpolation between the k-points): 2.1 min on 4 vCPUs (AMD EPYC)."]}}